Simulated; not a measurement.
{"formula": "GaAs", "space_group": "F-43m", "property": "point defect", "of": {"defect": "Sn on As's site"}, "method": {"name": "r²SCAN supercell at one k-point, searched from several starting structures in PBEsol, corrected for its size, and set against HSE06's band edges, with the energies of the states that are stable or nearly so from a larger supercell of 128 atoms", "program": "VASP 6.6.1, with our DFT code for the band edges and the permittivity, and pydefect 0.10.1 for the correction", "known_error": "Twenty-four acceptors' levels were 0.26 eV from measured ones on average, and mostly too deep; formation energies were 0.5 eV off for Schottky and Frenkel pairs, nearly all in halides, and a like calculation of neutral oxygen vacancies was 0.8 eV off; those tests had no larger supercell, with which 21 acceptors' error fell from 0.22 to 0.16 eV."}, "notes": ["Charges from +1 to −1 were calculated, in a supercell of 54 atoms whose images lie 12.0 Å apart. There, at one mean-value k-point, away from Γ, VASP relaxed nine defect structures with PBEsol, and then, with r²SCAN, the best at each charge that the defect held. A relaxation stops, often at its first step in the second functional, once it is predicted to gain under 4 meV more in the first or 8 meV in the second, and that gain is counted. One that runs out of steps may have up to 50 meV left. The size correction (after Kumagai and Oba) uses a static permittivity of 13.6."], "caution": "Some of these results are doubtful; see the notes after them.", "values": {"host_band_gap_eV": 1.35, "stable_charges": [1, 0, -1], "transition_levels": [{"charges": "+1/0", "above_valence_band_eV": 0.0, "below_conduction_band_eV": 1.35}, {"charges": "0/-1", "above_valence_band_eV": 0.42, "below_conduction_band_eV": 0.93}], "formation_energy_with_fermi_level_at_valence_band_top_eV": {"+1": 1.08, "0": 1.08, "-1": 1.5}, "formation_energy_with_fermi_level_in_mid_gap_eV": 0.83, "growth_for_these_energies": {"favours_the_defect": "most", "chemical_potentials_from_elements_at_0_K_eV": {"Sn": 0.0, "As": -0.91}, "in_equilibrium_with": ["elemental Ga", "elemental Sn"]}, "unpaired_electrons": {"+1": null, "0": 1, "-1": 0}, "capture_of_a_carrier": {"charge_before": 0, "captures": "electron", "zero_phonon_line_eV": 0.93, "relaxation_energy_eV": 0.12, "mean_phonon_energy_meV": 28, "huang_rhys_factor": 4.3, "classical_barrier_to_nonradiative_capture_eV": 1.34, "emission_peak_if_radiative_eV": 0.81, "emission_width_at_300_K_eV": 0.2}}, "measured": ["Measured on GaAs (zincblende, F-43m): defect level above the valence band 167 meV (for Sn, deep acceptor).", "Measured on GaAs (F-43m): defect level above the valence band 171 meV (for Sn, acceptor).", "Measured on GaAs (zincblende, F-43m): defect level above the valence band 167 meV, or 0.167 eV (for Sn, acceptor).", "Measured on GaAs (F-43m): defect level above the valence band 167 meV (for Sn, acceptor, As site).", "Measured on GaAs (F-43m): defect level above the valence band 0.17 eV (for Sn, acceptor, As site).", "Measured on GaAs (F-43m): defect level below the conduction band 0.006 eV (for Sn, shallow donor).", "Measured on GaAs (F-43m): defect level below the conduction band 5.817 meV (for Sn, donor).", "Measured on GaAs (zincblende, F-43m): defect level below the conduction band 0.006 eV (for Sn, donor).", "Measured on GaAs (F-43m): defect level below the conduction band 0.006 eV (for Sn, simple donor).", "Measured on GaAs (F-43m): defect level below the conduction band 5.817 meV, or 0.005817 eV (for Sn, donor)."], "structure": {"cell": {"a": 5.666}, "sites": [["Ga", "4a", 0, 0, 0], ["As", "4c", 0.25, 0.25, 0.25]], "relaxed_in": "r²SCAN", "starting_structure": "a measured one from the Crystallography Open Database"}, "ground_state": {"method": "r²SCAN", "program": "our DFT code", "energy_above_hull_meV_per_atom": 0, "magnetic_order": "none"}, "notes_on_the_results": {"notes": ["Aligned by the mean electrostatic potential, HSE06's valence-band top lies 0.16 eV below r²SCAN's, and its conduction-band bottom 0.25 eV above r²SCAN's, whose gap is 0.94 eV with the supercell's settings. Unless it is said below, a deep level stays put while those edges move, so its depth changes by that edge's shift.", "With r²SCAN, VASP also relaxed the states that are stable or nearly so in a larger supercell, of 128 atoms whose images lie 16.0 Å apart, and corrected them likewise. That changed their energies by −0.05 eV at +1, +0.05 eV at 0 and −0.06 eV at −1. The results include those changes, while the structures, the relaxation that follows a capture and any other state's energy are the first cell's. Counting from the valence-band top, the first cell alone gave (0/−1) at 0.53 eV. A still larger cell might move (0/−1) by up to as much again, either way.", "At a charge of −1, it has 4 Ga at 2.51 Å, where As had 4 Ga at 2.45 Å. At a charge of 0, with one unpaired electron and 42% of the atoms' spin on one Sn and two As, it has 4 Ga at 2.51 to 2.57 Å, where As had 4 Ga at 2.45 Å. At a charge of +1, with two unpaired electrons, it has 4 Ga at 2.57 to 2.63 Å, where As had 4 Ga at 2.45 Å.", "At a charge of 0 the defect can capture an electron from the conduction-band bottom, which frees 0.93 eV. The atoms then move, by 1.4 amu^½ Å in mass-weighted distance, and give 0.12 eV to phonons, so the emission peaks at 0.81 eV. Of that relaxation, 0.03 eV is the correction for the cell's size, mostly for the ions' polarisation beyond it. The motion and its forces are only those within the cell. By the forces that set off that motion, the phonons' mean energy is 28 meV, and so the Huang–Rhys factor is 4.3. That makes the band 0.14 eV wide at half its height in the cold, and 0.20 eV at 300 K. The two states' parabolas cross 1.3 eV up, which is the classical barrier to capture without light. Any error in HSE06's gap passes into these energies. Stiff modes rule the phonons' mean energy, so the Huang–Rhys factor is a lower bound. In our tests in GaN, this method's emission peaks were 0.15 to 0.9 eV too low.", "The spin isn't settled, since in the first supercell, with no unpaired electrons the charge of +1 lies only about 0.02 eV higher than with two.", "These further numbers aren't settled. At a charge of 0 the search for a trapped hole found one that is bound by 0.57 eV, but only 23% of it lies on its leading atom. The distortion that traps the hole costs 0.20 eV, so that its light would peak at 0.58 eV.", "The level (+1/0) lies inside r²SCAN's own valence band, and would leave the gap if it moved with that edge to HSE06's. The level (+1/0) lies so near the valence-band top that the charge +1 may not be stable. Each charge's spin was chosen at a k-point that splits degenerate levels, and in PBEsol unless another came close there, so a higher one may be the true one. Only the nearest neighbours are listed, so longer bonds may be left out.", "The functionals r²SCAN, HSE06 and DD-RSH-CAM agree that this defect can turn positive (a donor level) or negative (an acceptor level), and that it is stable at a charge of +1, 0 and −1. A level counts here however deep it is, and needn't dope the crystal. Of the levels that can be compared, (+1/0) differs most: r²SCAN, HSE06 and DD-RSH-CAM put it 0%, 5% and 11% of the way up their gaps, and differ by 11% of the gap. These results aren't independent: each hybrid starts from r²SCAN's structures and spins and tries no other charge, and r²SCAN takes HSE06's band edges.", "The remaining notes are on the crystal's structure and ground state.", "At its size, the gap in r²SCAN is typically 20 to 40% too narrow, by our tests, and can be under half the real one."]}, "run_times": {"this_property": ["Our DFT code, r²SCAN single point (2 atoms, 6×6×6 k-mesh): 3 s on 4 vCPUs (AMD EPYC).", "Our DFT code, HSE06 single point with band energies (2 atoms, 7×7×7 k-mesh, bands at 1 k-point): 8 s on 16 vCPUs (AMD EPYC).", "Our DFT code, r²SCAN single point with band energies (2 atoms, 7×7×7 k-mesh, bands at 4 k-points): 4 s on 4 vCPUs (AMD EPYC).", "Our DFT code, r²SCAN DFPT Γ-point phonons, permittivity and Born charges with their ground state (2 atoms, 8×8×8 k-mesh, further k-points of its own for the field's response): 16 s on 4 vCPUs (Intel Xeon).", "pydefect, finite-size charge corrections, 19 runs: 2 to 3 s each on 4 vCPUs (AMD EPYC), summing to 41 s.", "Its runs, timed or not, include those on the perfect crystal, and any on an element, but not those behind its hull of competing phases."]}}